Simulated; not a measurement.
{"material": "amorphous Sc₂O₃", "defect": "interstitial Cl", "method": "These results are calculated by density functional theory, in the hybrid HSE06 unless a key names another functional. The film is modelled by 6 periodic cells, with no surface, which were chosen from 11 for a low energy and a wide gap. First the learned potential PET-MAD-S 1.6 quenched them from the melt at about 300 K/ps, with springs to keep hot anions from pairing. r²SCAN then aged each by keeping whichever of over 100 local disturbances lowered it, and r²SCAN+rVV10 relaxed it to zero stress. Plain r²SCAN then relaxed its atoms once more. Each site is a random hollow of a cell. The film only relaxes about the defect, and isn't melted or annealed with it, so an impurity that was there during growth may be bonded otherwise. The search can move the defect by a bond or more, and to another place at each charge. Our plane-wave PAW DFT code relaxed each charge at fixed volume and spin, first in r²SCAN (500 eV) from distorted starts and from the neighbouring charges' structures, and then in HSE06 (450 eV) from the best of those, at Γ. Spin–orbit coupling and zero-point motion are left out. Charged cells have Kumagai and Oba's correction, and vertical levels that of Gake et al., both in our own code, with the film's dielectric constants from perturbation theory in r²SCAN, at Γ in one to three of its cells.", "known_error": "In our tests, mostly on vacancies, H and main-group guests in oxides and nitrides, a site's thermodynamic level in HSE06 moved by 0.05 eV in VASP at the same structures (root mean square), by 0.2 in a cell four times as large, and by 0.2 with 60% more starts, which moved a mean of six sites by 0.1. Most hardly moved, and a few by 1 eV or more. Those starts moved HSE06's vertical levels by 0.4 eV, and formation energies in both HSE06 and r²SCAN by 0.2, apart from two sites in Si₃N₄. Where we compared them, HSE06's gaps of such cells lay from about 1.5 eV under measured ones (SiO₂ and AlN) to about 1 over (Nb₂O₅), so whether a level near an edge is in a real film's gap isn't settled.", "check_against_measurements": "In HSE06, eleven vertical levels in amorphous oxides were 0.9 eV from measured absorption, photoemission and detrapping energies (root mean square), which misses our bar of 0.6, though an absorption also has the attraction that these leave out. The error in a change was 1.2 eV, against 2.1 for predicting none. HSE06's thermodynamic levels in two silicate glasses failed against redox potentials in melts: under 80% of pairs were in order, and changes were worse than predicting none. A melt compensates each charge and these cells don't, and the errors follow the defect's charge, by about 1 eV for each unit.", "definitions": "A level is the Fermi level at which two relaxed charges are equal in energy, whatever barrier lies between them. A vertical level keeps the atoms of its first charge, and has no attraction between electron and hole. Each method's edges are its own highest filled and lowest empty levels of the same cell with nothing added. They can be tail states, and they and the film's own traps can lie on the miscoordinated atoms that a fast quench leaves. U is the level at which a charge gains an electron less that at which it loses one. It is given only at sites where every carrier is on or beside the defect, so its mean needn't be the difference of the mean levels. A carrier counts as spread if under about half of it lies in a sphere of 15 atoms' volume. So small a cell can't hold a shallow, hydrogen-like state. A state with no unpaired electron is spin-restricted. Each method has its own state of each charge, which is the lowest that it found, except that one with a spread carrier has to be 0.7 eV lower to count, and one with a carrier trapped elsewhere 0.5 eV. Charges that weren't tried can be lower, as the film itself can trap further carriers. A bond is any contact within 0.45 Å of the covalent radii's sum that no third atom bridges at over 80°. Formation energies have the Fermi level at the method's own valence edge, and exchange atoms with Cl₂ molecules. They leave out what the glass itself gained, where undoing the defect shows a gain. An atom's spin or share is that in its Voronoi cell.", "charges_tried": ["+1", "0", "−1"], "site": "1 of 6", "place_angstrom": [1.05, 7.92, 0.98], "the_host_cells_atoms_by_number_of_bonds_in_r2scan": {"O": {"3": 4, "4": 51, "5": 8}, "Sc": {"5": 5, "6": 28, "7": 9}}, "structure_before_relaxing_made_from_the_r2scan_host": {"lattice_angstrom": [[10.587, -0.174, -0.213], [-0.176, 10.63, -0.289], [-0.214, -0.291, 10.99]], "positions_angstrom": {"O1": [7.48, 3.01, 3.2], "O2": [3.32, 0.96, 7.5], "O3": [-0.55, 3.0, 2.89], "O4": [5.88, 6.0, 7.72], "O5": [9.11, 4.94, 4.16], "O6": [10.63, 7.21, -0.68], "O7": [1.96, 3.74, 3.18], "O8": [6.01, 0.62, 4.4], "O9": [0.87, 6.06, 4.44], "O10": [5.99, 0.37, 7.21], "O11": [0.23, 1.88, 7.98], "O12": [7.01, 1.21, 1.12], "O13": [8.42, 7.66, 8.18], "O14": [2.43, 4.16, 0.59], "O15": [3.97, 6.04, 3.98], "O16": [9.09, 2.67, 5.72], "O17": [1.48, 0.94, 2.59], "O18": [4.4, 0.67, 1.98], "O19": [3.49, 9.2, 10.51], "O20": [4.55, 3.31, 3.71], "O21": [0.5, -0.66, 5.64], "O22": [2.6, 6.56, 9.96], "O23": [5.33, 4.01, 9.64], "O24": [2.89, 8.97, 2.22], "O25": [9.31, 7.38, 5.75], "O26": [5.19, 6.77, 10.14], "O27": [-0.22, 4.79, 1.1], "O28": [3.44, 3.02, 5.84], "O29": [7.9, 5.2, 9.62], "O30": [2.44, 8.06, 5.37], "O31": [6.29, 8.31, 6.71], "O32": [7.9, 6.44, 2.11], "O33": [9.21, 9.9, 1.28], "O34": [9.3, -0.58, 9.27], "O35": [10.46, 4.31, 9.16], "O36": [2.51, 6.45, 1.64], "O37": [7.63, 8.29, 3.86], "O38": [5.74, 8.94, 1.67], "O39": [5.2, 6.13, 1.6], "O40": [1.0, 9.9, 7.99], "O41": [2.87, 3.74, 8.76], "O42": [10.04, 1.95, 0.08], "O43": [3.47, 8.77, 7.67], "O44": [2.17, 1.66, -0.06], "O45": [3.41, 0.31, 4.92], "O46": [8.41, 10.31, 6.4], "O47": [7.67, 4.02, 0.64], "O48": [0.85, 4.42, 6.59], "O49": [7.68, 2.36, 9.05], "O50": [4.76, 1.13, 10.14], "O51": [6.19, 9.74, 9.3], "O52": [3.43, 5.86, 6.79], "O53": [4.94, 3.3, 1.1], "O54": [5.1, 8.5, 4.46], "O55": [0.17, 8.19, 3.0], "O56": [0.59, 7.31, 7.88], "O57": [0.76, 9.56, 10.6], "O58": [7.57, 7.7, 10.86], "O59": [9.23, 0.4, 3.84], "O60": [1.06, 2.11, 5.28], "O61": [6.05, 3.31, 6.33], "O62": [6.46, 5.66, 4.92], "O63": [8.41, 4.9, 7.05], "Sc64": [0.43, 0.69, 9.72], "Sc65": [6.79, 9.69, 5.19], "Sc66": [2.12, 2.69, 7.25], "Sc67": [1.84, 8.38, 9.21], "Sc68": [9.62, 8.96, -0.51], "Sc69": [0.35, 4.0, 4.53], "Sc70": [4.34, 7.64, 6.19], "Sc71": [6.87, 6.0, 0.25], "Sc72": [2.42, 10.6, 0.84], "Sc73": [9.07, 3.46, 10.37], "Sc74": [7.63, 3.8, 5.05], "Sc75": [2.07, 7.37, 3.38], "Sc76": [7.68, 0.33, 8.44], "Sc77": [1.48, 6.38, 6.34], "Sc78": [4.59, -0.18, 8.61], "Sc79": [3.7, 4.7, 2.22], "Sc80": [9.48, 6.92, 3.88], "Sc81": [7.75, 8.57, 1.82], "Sc82": [3.38, 2.72, 10.42], "Sc83": [9.91, 3.48, 7.35], "Sc84": [4.92, 1.54, 5.99], "Sc85": [3.99, 7.6, 0.64], "Sc86": [2.63, 2.05, 4.07], "Sc87": [4.37, 9.93, 3.23], "Sc88": [5.88, 6.88, 3.39], "Sc89": [9.96, 0.89, 5.66], "Sc90": [6.76, 4.19, 8.17], "Sc91": [5.75, 2.14, 2.66], "Sc92": [8.86, 1.32, 2.06], "Sc93": [9.84, 8.84, 7.05], "Sc94": [1.0, 2.92, 1.47], "Sc95": [9.56, 6.1, 8.72], "Sc96": [1.3, 5.83, 0.1], "Sc97": [4.56, 4.62, 5.35], "Sc98": [8.75, 4.43, 2.25], "Sc99": [5.46, 10.43, 0.2], "Sc100": [2.15, 9.95, 6.21], "Sc101": [6.19, 2.47, 10.73], "Sc102": [4.03, 5.48, 8.83], "Sc103": [7.51, 6.69, 6.39], "Sc104": [6.52, 7.75, 8.96], "Sc105": [0.09, 10.14, 3.21], "Cl106": [1.05, 7.92, 0.98]}}, "gap_in_hse06_ev": 5.59, "gap_in_r2scan_ev": 4.3, "levels": [{"charges": "+1/0", "above_valence_edge_in_hse06_ev": 2.42, "below_conduction_edge_in_hse06_ev": 3.17, "above_valence_edge_in_r2scan_ev": 1.44}, {"charges": "0/−1", "above_valence_edge_in_hse06_ev": 1.59, "below_conduction_edge_in_hse06_ev": 4.0, "above_valence_edge_in_r2scan_ev": 0.98}, {"charges": "+1/−1", "above_valence_edge_in_hse06_ev": 2.0, "below_conduction_edge_in_hse06_ev": 3.59, "above_valence_edge_in_r2scan_ev": 1.21}], "vertical_levels": [{"from_charge": "0", "to_charge": "−1", "above_valence_edge_in_hse06_ev": 3.24, "below_conduction_edge_in_hse06_ev": 2.35}, {"from_charge": "−1", "to_charge": "0", "above_valence_edge_in_hse06_ev": 0.24, "below_conduction_edge_in_hse06_ev": 5.35}], "u_by_charge_in_hse06_ev": {"0": -0.82}, "states_in_hse06": [{"charge": "+1", "unpaired_electrons": 0, "carriers": "on or beside the defect", "lowest_of_the_charges_tried_at_fermi_levels": "below 2.00 eV", "formation_energy_in_hse06_ev": -0.51, "formation_energy_in_r2scan_ev": 0.06, "correction_included_in_hse06_ev": 0.26, "bonds_of_the_added_Cl": "Sc at 2.52, Sc at 2.56, Sc at 2.88, Sc at 2.89, Sc at 2.90, Sc at 3.09 Å", "new_bonds_between_anions": ["O21–O55 at 1.43 Å"], "other_minima": [{"uncorrected_energy_over_this_in_hse06_ev": 0.15, "unpaired_electrons": 0}], "unpaired_electrons_tried_in_either_method": [0, 2], "starts": {"HSE06": 2, "r²SCAN": 22}, "largest_force_ev_per_angstrom": 0.01, "relaxed_positions_of_atoms_that_moved_over_0.15_angstrom": {"O6": [10.79, 7.3, -0.93], "O21": [0.49, -0.87, 5.84], "O25": [9.16, 7.42, 5.88], "O32": [7.67, 6.38, 2.09], "O33": [9.02, 10.01, 1.13], "O55": [0.23, 9.01, 4.33], "O57": [0.66, 9.61, 10.74], "O59": [9.42, 0.45, 3.69], "Sc67": [1.66, 8.29, 9.33], "Sc75": [2.29, 7.32, 3.47], "Sc80": [9.49, 7.03, 4.07], "Sc92": [8.79, 1.47, 2.01], "Sc100": [2.26, 9.89, 6.34], "Sc105": [0.02, 10.22, 2.68], "Cl106": [-0.17, 7.75, 2.01]}}, {"charge": "0", "unpaired_electrons": 1, "carriers": "on or beside the defect", "formation_energy_in_hse06_ev": 1.91, "formation_energy_in_r2scan_ev": 1.51, "bonds_of_the_added_Cl": "Sc at 2.56, Sc at 2.69, Sc at 2.75, Sc at 2.85, Sc at 3.00 Å", "atoms_with_most_spin": [{"atom": "O55", "spin": 0.71, "from_the_added_atom_angstrom": 2.4, "bonds": "Sc at 2.06, Sc at 2.15, Sc at 2.25 Å"}, {"atom": "Cl106", "spin": 0.19}], "other_minima": [{"uncorrected_energy_over_this_in_hse06_ev": 0.05, "unpaired_electrons": 1}], "unpaired_electrons_tried_in_either_method": [1], "starts": {"HSE06": 3, "r²SCAN": 20}, "largest_force_ev_per_angstrom": 0.006, "relaxed_positions_of_atoms_that_moved_over_0.15_angstrom": {"O6": [10.84, 7.37, -1.0], "O11": [0.31, 1.94, 8.15], "O17": [1.57, 1.08, 2.55], "O21": [0.49, -0.63, 6.11], "O25": [9.2, 7.46, 5.91], "O32": [7.55, 6.33, 2.06], "O33": [8.85, 9.98, 1.04], "O40": [1.01, 9.85, 8.35], "O55": [0.43, 8.74, 3.74], "O56": [0.66, 7.31, 7.73], "O57": [0.49, 9.7, 11.17], "O59": [9.51, 0.39, 3.54], "Sc67": [1.74, 8.23, 9.25], "Sc68": [9.47, 8.92, -0.66], "Sc71": [6.75, 5.9, 0.18], "Sc75": [2.22, 7.39, 3.45], "Sc80": [9.57, 7.08, 4.1], "Sc89": [9.99, 0.81, 5.39], "Sc92": [8.77, 1.48, 1.99], "Sc93": [9.84, 8.98, 7.13], "Sc95": [9.61, 6.1, 8.56], "Sc105": [0.05, 10.18, 2.32], "Cl106": [-0.38, 7.57, 1.85]}}, {"charge": "−1", "unpaired_electrons": 0, "lowest_of_the_charges_tried_at_fermi_levels": "above 2.00 eV", "formation_energy_in_hse06_ev": 3.5, "formation_energy_in_r2scan_ev": 2.49, "correction_included_in_hse06_ev": -0.11, "bonds_of_the_added_Cl": "Sc at 2.49, Sc at 2.57, Sc at 2.67, Sc at 2.87, Sc at 2.90 Å", "unpaired_electrons_tried_in_either_method": [0], "starts": {"HSE06": 2, "r²SCAN": 13}, "largest_force_ev_per_angstrom": 0.009, "relaxed_positions_of_atoms_that_moved_over_0.15_angstrom": {"O3": [-0.68, 2.9, 2.86], "O6": [10.8, 7.42, -0.93], "O10": [5.93, 0.48, 7.38], "O16": [9.2, 2.83, 5.65], "O20": [4.41, 3.34, 3.61], "O21": [0.47, -0.52, 5.89], "O25": [9.22, 7.54, 5.74], "O27": [-0.19, 4.58, 1.02], "O31": [6.33, 8.4, 6.53], "O32": [7.28, 6.15, 1.98], "O33": [9.16, 9.96, 1.52], "O36": [2.29, 6.5, 1.66], "O37": [7.68, 8.16, 3.73], "O39": [4.84, 6.15, 1.6], "O42": [10.19, 1.96, -0.2], "O47": [7.72, 3.82, 0.58], "O53": [5.06, 3.51, 0.99], "O55": [0.49, 8.54, 3.51], "O58": [7.66, 7.95, 10.74], "O59": [9.01, 0.34, 4.17], "Sc65": [7.04, 9.65, 5.0], "Sc67": [1.65, 8.29, 9.3], "Sc68": [9.68, 9.14, -0.34], "Sc71": [6.32, 5.48, 0.32], "Sc75": [2.19, 7.47, 3.45], "Sc79": [3.46, 4.77, 2.27], "Sc80": [9.73, 7.01, 3.98], "Sc81": [7.72, 8.36, 1.72], "Sc83": [10.0, 3.63, 7.31], "Sc89": [9.96, 0.98, 5.88], "Sc91": [5.64, 2.3, 2.52], "Sc92": [8.53, 1.33, 2.51], "Sc95": [9.43, 6.17, 8.77], "Sc98": [8.74, 4.53, 2.12], "Sc101": [6.27, 2.31, 10.61], "Sc104": [6.56, 7.67, 9.12], "Sc105": [0.01, 10.35, 3.37], "Cl106": [-0.77, 7.07, 1.71]}}]}